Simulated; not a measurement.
{"formula": "Rb2K4AuO", "space_group": "P1", "property": "Mössbauer parameters", "of": {"nucleus": "197Au"}, "method": {"name": "r²SCAN", "program": "dft", "known_error": "Those of linear gold(I) were 11 to 38% too small, and those of square-planar gold(III) up to 1.9 mm/s off, most of all where the measured one is near zero."}, "notes": ["Spin–orbit coupling is left out, which can move the gradients at and beside Au. In our tests it moved some heavy elements' by next to nothing, and Bi's in Bi₂Se₃ by over half.", "The line was fitted to shifts from −1.47 to +2.45 mm/s, so one outside that range may be further off."], "values": {"sites": {"Au": {"isomer_shift_mm_per_s": null, "quadrupole_splitting_mm_per_s": 0.27, "Vzz_1e21_V_per_m2": 2.38, "asymmetry": 0.6, "Vzz_axis": "towards a neighbouring Rb"}}}, "structure": {"cell": {"a": 7.794, "b": 7.95, "c": 8.254, "alpha": 58.7, "beta": 62.47, "gamma": 83.94}, "sites": [["Rb", "1a", 0, 0, 0], ["Rb", "1a", 0.1376, 0.57, 0.5468], ["K", "1a", -0.0078, 0.4008, 0.1134], ["K", "1a", 0.5132, 0.1013, 0.3415], ["K", "1a", 0.6473, 0.6368, 0.8894], ["K", "1a", 0.6644, 0.2404, 0.7759], ["Au", "1a", 0.0182, 0.025, 0.5458], ["O", "1a", 0.8142, 0.3228, 0.9556]], "relaxed_in": "r²SCAN", "starting_structure": "a calculated one from the Alexandria database"}, "ground_state": {"method": "r²SCAN", "program": "dft", "energy_above_hull_meV_per_atom": 31, "magnetic_order": "none"}, "notes_on_the_results": {"notes": ["The parameters are for atoms at rest. Velocities are for the γ ray of 77.3 keV. The splitting has the sign of eQVzz, for the ground level's tabulated quadrupole moment Q of +547 mb (Stone, IAEA, INDC(NDS)-0833, 2021).", "At Au the isomer shift comes out as +7.37 mm/s.", "At Au, a coarser mesh of k-points changes the quadrupole splitting by 0.02 mm/s.", "By Löwdin's projections in the DFT code, Au's d orbitals hold 9.95 electrons, and dxy + dx²−y² − (dxz + dyz)/2 − dz² is 0.00, with z along the axis of Vzz. These counts move charge from anions to cations, so they compare only between sites with like neighbours, and to about 0.03 electron. A positive imbalance makes Vzz more positive, but uneven p orbitals, which aren't counted, often outweigh it.", "The isomer shift is against a source in Pt, from the density at the nucleus by a straight line that is fitted to the measured shifts of 12 sites. It misses those by nearly a fifth of their range, so the shift isn't given as a value."]}, "run_times": {"this_property": ["r²SCAN single point with electric field gradients (8 atoms, 1,210 k-points): 4.7 min on 16 vCPUs (Intel Xeon).", "r²SCAN single point with electric field gradients on a coarser k-mesh as a check (8 atoms, 8×8×8 k-mesh): 5.0 min on 4 vCPUs (Intel Xeon).", "r²SCAN single point (8 atoms, 288 k-points): 53 s on 16 vCPUs (Intel Xeon).", "Together these used 1.8 vCPU-hours."]}}